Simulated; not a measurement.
{"formula": "NbFe5", "space_group": "F-43m", "property": "plasma frequency and Fermi velocity", "method": {"name": "r²SCAN", "program": "The DFT code and BoltzTraP2 26.3.1", "known_error": "In our tests on 28 metals, its plasma frequencies missed the measured ones by 13% in the median and were mostly too high, most of all in the magnets Fe and FeSn, at 1.7 and 2.6 times the measured."}, "notes": ["BoltzTraP2 interpolated the bands from 104 irreducible k-points. The sums over the Fermi surface are at 300 K, without spin–orbit coupling. The plasma frequency is Drude's, unscreened. All electrons are taken to have one mean free path λ, which isn't calculated. Correlations that make electrons heavier are left out.", "These are the figures of the magnetic order that is given, and can change much with that order.", "The remaining notes are on the crystal's structure and ground state.", "r²SCAN can give a metal moments that are too large, or that the real one lacks, and can choose the wrong order."], "structure": {"cell": {"a": 6.763}, "sites": [["Nb", "4a", 0, 0, 0], ["Fe", "4c", 0.25, 0.25, 0.25], ["Fe", "16e", 0.6246, 0.6246, 0.6246]], "relaxed_in": "r²SCAN", "starting_structure": "a calculated one from the Alexandria database"}, "values": {"plasma_frequency_eV": 3.73, "rms_fermi_velocity_1e5_m_per_s": 3.4, "resistivity_times_mean_free_path_1e-16_ohm_m2": 12.6, "spin_polarisation_of_current_percent": 6}, "ground_state": {"method": "r²SCAN", "program": "dft", "energy_above_hull_meV_per_atom": 0, "magnetic_order": "ferrimagnetic"}, "notes_on_the_results": {"notes": ["The mean plasma frequency is 2.72 eV for the majority spin and 2.55 eV for the minority spin, which add in squares. In these sums the two spins have 0.23 and 0.36 states per eV and atom, with root-mean-square velocities of 3.98 and 2.97 × 10⁵ m/s. With one relaxation time, the current's spin polarisation is 6%, in favour of the majority spin."]}, "run_times": {"this_property": ["r²SCAN single point with band energies, 2 runs (6 atoms, 11×11×11 k-mesh, spin-polarised): 22 s (bands at 45 k-points) and 28 s (bands at 104 k-points) on 4 vCPUs (AMD EPYC).", "r²SCAN single point with band energies (6 atoms, 11×11×11 k-mesh, bands at 320 k-points, spin-polarised): 17 s on 16 vCPUs (AMD EPYC).", "BoltzTraP2, band interpolation and Boltzmann transport, 2 runs (6 atoms, 9 bands): 7 s (45 irreducible k-points) and 8 s (104 irreducible k-points) on 4 vCPUs (AMD EPYC).", "Together these used 8.9 vCPU-minutes."]}}